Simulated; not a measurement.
{"material": "amorphous Ga₀.₇Ti₀.₃O₁N₀.₄₃ on monolayer MoS₂", "family": "amorphous insulators on monolayer channels", "design": {"channel": "MoS2", "host": "Ga", "guest": "Ti", "share": 0.3, "nitrogen": 0.3}, "what": "one periodic stack of amorphous Ga₀.₇Ti₀.₃O₁N₀.₄₃ and monolayer MoS₂, with two interfaces", "formula": "Ga38Mo12Ti16H8N24O57S24", "method": "A stack is periodic, with one perfect trigonal prismatic sheet of 12 formula units between the two faces of a film of the insulator. The film was melted and quenched alone by the learned potential PET-MAD, with every mass set to 25 u, and four hydrogens on each face, which extra anions balance (two H₂O in an oxide). Restraints kept it within 21 Å, the anions apart, and each hydrogen on an anion near its face. That potential, with D3's dispersion, laid the sheet on the film and set the stack's height. Then r²SCAN+rVV10 relaxed its atoms for up to about eight steps at Γ, and r²SCAN at one other k-point lined up the sheet and the film's middle by the potentials at their atoms. The insulator's edges are medians over 6 cells of the glass alone, which PET-MAD quenched and r²SCAN relaxed. They are from PBE0 with 1/ε∞ of exact exchange, in one snapshot of PET-MAD's zero-point and 300 K vibrations. The sheet is cut from the 2H crystal, as r²SCAN+rVV10 relaxes that. Its edges are the free sheet's in HSE06, each moved as spin–orbit coupling moves r²SCAN's. The code is our DFT code, but for the crystal, the spin–orbit shifts and the glass's ε∞, which are VASP's.", "check_against_measurements": {"summary": "This method failed its check, against 20 barriers for holes by photoemission on MoS₂ and WS₂ of one or more layers. A change of insulator was 1.31 eV off (root mean square), where 0.5 was allowed and predicting no change gives 1.28. The values were 1.0 eV off, and the worst, one each of TiO₂ and ZnO, 2.5 eV. Three changes of channel on silica were 0.95 eV off, against 0.57. Six conduction edges by internal photoemission were from 0.4 eV too low to 1.4 eV too high. These figures are from before hydrogen was tethered to the anions in the melt. The channel's gap, which the barrier for electrons subtracts, is unchecked, as are the density, the permittivity and the bonds.", "properties": {}}, "caveats": ["The barriers rest on the dipoles of the film's faces, which the potential and the assumed amount of hydrogen set, and the standard errors leave that out. The potential feels no long-range field, and nothing keeps a film unpolarised. So a stack's barriers are for the film's middle, between faces whose own can differ by 2 eV. An insulator that is grown on a sheet may meet it quite differently, and its screening of the sheet's gap isn't included.", "A stack has a gap if r²SCAN gives it over 0.3 eV at its one k-point. The others are averaged in, and the mean is unsound if they are the majority.", "By our own rule, a cell is partly crystallised if its cations' strongest Bragg peak is over half a perfect crystal's. Glassy ones have 0.15 to 0.4 of it, and some lie between.", "The hybrid's gaps of these glasses can miss those of real films by about 2 eV either way. Silica's is 9.9 eV against a measured 8.9 (Afanas'ev and Stesmans, 2000).", "The quick quench leaves defects in some films, such as molecules of water, or silicon with under four anions."], "this_stack": {"electron_barrier_ev": 1.23, "hole_barrier_ev": 0.847, "r2scan_gap_at_one_k_point_ev": 1.842}, "mean_of_all_stacks": {"electron_barrier_ev": 0.887, "hole_barrier_ev": 1.184, "percent_with_a_gap": 87.5}, "partly_crystallised": false, "strongest_bragg_peak_of_the_cations": 0.223, "closest_pair_across_without_hydrogen": {"atoms": "S–N", "angstrom": 3.11}, "hydrogens_on_no_anion": 0, "oxygens_with_two_or_more_hydrogens": 0, "quench_ps": 15.3, "structure_from_learned_potential": {"lattice_angstrom": [[11.0, 0.0, 0.0], [-5.5, 9.526, 0.0], [0.0, 0.0, 25.521]], "sites_fractional": [["Mo", 0.2096, 0.6836, 0.0566], ["S", 0.8749, 0.3485, 0.9975], ["S", 0.8738, 0.3508, 0.1189], ["Mo", 0.3736, 0.0162, 0.0575], ["S", 0.0406, 0.6818, 0.9954], ["S", 0.0431, 0.6835, 0.1152], ["Mo", 0.2064, 0.1828, 0.0578], ["S", 0.8727, 0.8501, 0.9958], ["S", 0.8742, 0.849, 0.1175], ["Mo", 0.3754, 0.5167, 0.0584], ["S", 0.0407, 0.1835, 0.997], ["S", 0.0401, 0.1823, 0.1191], ["Mo", 0.541, 0.8501, 0.0579], ["S", 0.2097, 0.5158, 0.9981], ["S", 0.2083, 0.518, 0.119], ["Mo", 0.5398, 0.3494, 0.0578], ["S", 0.2078, 0.0178, 0.9961], ["S", 0.2056, 0.0148, 0.1181], ["Mo", 0.7071, 0.6832, 0.0572], ["S", 0.3734, 0.3498, 0.9972], ["S", 0.3733, 0.3493, 0.1189], ["Mo", 0.8742, 0.0164, 0.0576], ["S", 0.5407, 0.6841, 0.9974], ["S", 0.5419, 0.6843, 0.119], ["Mo", 0.7073, 0.1829, 0.0582], ["S", 0.3759, 0.8511, 0.996], ["S", 0.3733, 0.8497, 0.1186], ["Mo", 0.8732, 0.5153, 0.0568], ["S", 0.5411, 0.1837, 0.9968], ["S", 0.5395, 0.1827, 0.119], ["Mo", 0.0402, 0.8499, 0.056], ["S", 0.706, 0.5156, 0.9963], ["S", 0.7074, 0.5169, 0.1179], ["Mo", 0.041, 0.3492, 0.0585], ["S", 0.7073, 0.0167, 0.9968], ["S", 0.7076, 0.0162, 0.1189], ["O", 0.8609, 0.5237, 0.6864], ["Ga", 0.1339, 0.4079, 0.6485], ["Ti", 0.1492, 0.6464, 0.8175], ["Ga", 0.0173, 0.5947, 0.2694], ["Ga", 0.1092, 0.7054, 0.6693], ["O", 0.3565, 0.9787, 0.2417], ["Ga", 0.0628, 0.536, 0.462], ["Ti", 0.57, 0.667, 0.3203], ["O", 0.6789, 0.3904, 0.7793], ["O", 0.0941, 0.5488, 0.6305], ["N", 0.6797, 0.7638, 0.5472], ["Ti", 0.9228, 0.3049, 0.8501], ["O", 0.0532, 0.2671, 0.7952], ["O", 0.0817, 0.8006, 0.3048], ["N", 0.1656, 0.3404, 0.5895], ["O", 0.8223, 0.7083, 0.7518], ["O", 0.3881, 0.5193, 0.2913], ["O", 0.2736, 0.2677, 0.8545], ["O", 0.7398, 0.8216, 0.8466], ["O", 0.731, 0.9196, 0.6802], ["Ti", 0.8419, 0.5281, 0.7626], ["Ga", 0.5369, 0.668, 0.4373], ["Ga", 0.8908, 0.0894, 0.6998], ["Ga", 0.8419, 0.3435, 0.656], ["O", 0.0217, 0.0732, 0.661], ["Ga", 0.3785, 0.8883, 0.8542], ["Ga", 0.9495, 0.7053, 0.5486], ["O", 0.2836, 0.9107, 0.4998], ["O", 0.4495, 0.4583, 0.5737], ["O", 0.7025, 0.1169, 0.4935], ["Ga", 0.5122, 0.7991, 0.5335], ["O", 0.2217, 0.7236, 0.8786], ["Ti", 0.6288, 0.0199, 0.3268], ["Ga", 0.278, 0.8511, 0.2948], ["N", 0.9612, 0.289, 0.6922], ["N", 0.5168, 0.8225, 0.46], ["O", 0.6725, 0.2604, 0.6886], ["N", 0.3188, 0.8107, 0.7839], ["O", 0.389, 0.6236, 0.386], ["N", 0.4357, 0.5607, 0.8848], ["N", 0.4161, 0.931, 0.3542], ["Ga", 0.7024, 0.7702, 0.7272], ["N", 0.9904, 0.9729, 0.2381], ["O", 0.3714, 0.1678, 0.3234], ["Ti", 0.3515, 0.6697, 0.7377], ["O", 0.7262, 0.6673, 0.2863], ["O", 0.5394, 0.7141, 0.7678], ["N", 0.0853, 0.4087, 0.8871], ["N", 0.0369, 0.5981, 0.5292], ["N", 0.5341, 0.236, 0.4238], ["Ga", 0.3071, 0.9444, 0.7406], ["Ga", 0.7857, 0.6046, 0.6387], ["O", 0.8684, 0.1093, 0.8624], ["O", 0.9412, 0.7574, 0.4279], ["O", 0.6685, 0.6699, 0.6608], ["Ga", 0.2206, 0.9439, 0.5595], ["O", 0.7831, 0.3182, 0.8815], ["Ga", 0.747, 0.1105, 0.5631], ["Ga", 0.6915, 0.9876, 0.4444], ["Ga", 0.3945, 0.0846, 0.3861], ["N", 0.2122, 0.6585, 0.2809], ["Ga", 0.0863, 0.9515, 0.6574], ["O", 0.8387, 0.9516, 0.4523], ["O", 0.9284, 0.9397, 0.3362], ["O", 0.2458, 0.5384, 0.8022], ["O", 0.1715, 0.2622, 0.2885], ["O", 0.3126, 0.3291, 0.3872], ["Ga", 0.7098, 0.9971, 0.8213], ["N", 0.5092, 0.5094, 0.4718], ["N", 0.0308, 0.8875, 0.5231], ["O", 0.4159, 0.7512, 0.6775], ["O", 0.1714, 0.4454, 0.4685], ["O", 0.2529, 0.4688, 0.7076], ["Ti", 0.0866, 0.4072, 0.7489], ["O", 0.8423, 0.1284, 0.2929], ["O", 0.2089, 0.0686, 0.6051], ["O", 0.9732, 0.7581, 0.6268], ["O", 0.2149, 0.2275, 0.5172], ["N", 0.5158, 0.3473, 0.252], ["O", 0.2112, 0.9953, 0.408], ["O", 0.5545, 0.4636, 0.3495], ["N", 0.2534, 0.829, 0.6115], ["O", 0.8414, 0.9968, 0.7667], ["O", 0.3856, 0.1294, 0.7708], ["Ga", 0.007, 0.832, 0.7758], ["N", 0.7673, 0.5455, 0.5653], ["Ti", 0.3526, 0.326, 0.3138], ["Ti", 0.104, 0.1571, 0.5737], ["O", 0.8581, 0.4017, 0.4646], ["O", 0.9001, 0.0649, 0.559], ["N", 0.7053, 0.103, 0.3883], ["N", 0.1237, 0.8647, 0.7135], ["Ti", 0.3021, 0.4226, 0.535], ["Ti", 0.3583, 0.7776, 0.4059], ["O", 0.6682, 0.1197, 0.7857], ["N", 0.0913, 0.9922, 0.8167], ["Ga", 0.2334, 0.4374, 0.4036], ["O", 0.008, 0.4089, 0.2498], ["Ti", 0.1873, 0.4811, 0.2888], ["Ga", 0.4419, 0.9109, 0.6386], ["Ga", 0.4981, 0.3817, 0.4201], ["Ga", 0.6147, 0.562, 0.5367], ["N", 0.176, 0.7029, 0.4232], ["Ga", 0.6698, 0.8201, 0.618], ["Ga", 0.7003, 0.239, 0.4383], ["O", 0.9491, 0.4342, 0.7908], ["Ga", 0.4657, 0.1559, 0.2616], ["N", 0.9376, 0.6751, 0.2234], ["O", 0.6376, 0.1698, 0.2845], ["Ga", 0.2586, 0.4286, 0.8613], ["O", 0.5442, 0.8828, 0.8582], ["Ga", 0.8384, 0.2913, 0.2823], ["O", 0.4594, 0.0208, 0.6968], ["Ga", 0.1985, 0.6597, 0.5711], ["O", 0.3633, 0.0394, 0.8731], ["O", 0.112, 0.4257, 0.3528], ["N", 0.8133, 0.2896, 0.5871], ["Ti", 0.1296, 0.8504, 0.4499], ["Ti", 0.9373, 0.82, 0.2805], ["Ga", 0.8657, 0.9041, 0.52], ["Ga", 0.5435, 0.7105, 0.8438], ["O", 0.9875, 0.6713, 0.8089], ["Ga", 0.9924, 0.0992, 0.2886], ["Ga", 0.9915, 0.0834, 0.8171], ["Ga", 0.865, 0.8505, 0.3989], ["Ga", 0.6731, 0.4728, 0.2953], ["O", 0.1374, 0.6111, 0.7301], ["Ga", 0.8513, 0.4278, 0.5396], ["O", 0.5919, 0.8352, 0.3064], ["O", 0.8336, 0.4581, 0.3013], ["Ti", 0.5825, 0.1875, 0.7456], ["Ti", 0.2844, 0.1188, 0.8332], ["O", 0.6719, 0.7323, 0.3851], ["N", 0.5854, 0.9339, 0.5902], ["O", 0.3433, 0.6338, 0.5485], ["H", 0.5166, 0.3839, 0.2153], ["H", 0.8547, 0.6096, 0.2007], ["H", 0.0449, 0.0084, 0.2043], ["H", 0.0146, 0.7391, 0.1981], ["H", 0.0962, 0.4672, 0.9193], ["H", 0.7721, 0.8387, 0.8825], ["H", 0.7049, 0.3182, 0.8644], ["H", 0.489, 0.5144, 0.8988]]}, "structure_after_r2scan": {"lattice_angstrom": [[11.0, 0.0, 0.0], [-5.5, 9.526, 0.0], [0.0, 0.0, 25.521]], "sites_fractional": [["Mo", 0.2412, 0.6288, 0.0555], ["S", 0.9053, 0.2944, 0.9952], ["S", 0.9063, 0.2945, 0.1175], ["Mo", 0.4058, 0.9617, 0.0557], ["S", 0.0726, 0.6278, 0.9948], ["S", 0.0753, 0.629, 0.1164], ["Mo", 0.2396, 0.1284, 0.055], ["S", 0.9056, 0.7949, 0.9943], ["S", 0.9077, 0.7986, 0.1161], ["Mo", 0.4078, 0.4623, 0.0564], ["S", 0.0731, 0.13, 0.9938], ["S", 0.0736, 0.1291, 0.1162], ["Mo", 0.5734, 0.7957, 0.0561], ["S", 0.2425, 0.4615, 0.9952], ["S", 0.2405, 0.4625, 0.1174], ["Mo", 0.573, 0.2948, 0.0562], ["S", 0.2396, 0.9616, 0.9939], ["S", 0.2389, 0.9621, 0.1168], ["Mo", 0.7404, 0.6291, 0.0568], ["S", 0.4079, 0.2961, 0.9945], ["S", 0.4052, 0.2935, 0.117], ["Mo", 0.9064, 0.9631, 0.0551], ["S", 0.5752, 0.6294, 0.9957], ["S", 0.5736, 0.6294, 0.118], ["Mo", 0.7391, 0.1281, 0.0562], ["S", 0.4074, 0.7958, 0.9943], ["S", 0.4063, 0.7956, 0.117], ["Mo", 0.9065, 0.4613, 0.0563], ["S", 0.5729, 0.1287, 0.9946], ["S", 0.5718, 0.1275, 0.1174], ["Mo", 0.0736, 0.7958, 0.0553], ["S", 0.74, 0.4625, 0.9955], ["S", 0.7396, 0.4611, 0.1177], ["Mo", 0.0735, 0.2959, 0.0559], ["S", 0.7387, 0.9621, 0.9943], ["S", 0.7405, 0.9622, 0.1172], ["O", 0.8559, 0.5437, 0.688], ["Ga", 0.1135, 0.4188, 0.6501], ["Ti", 0.1429, 0.6727, 0.8163], ["Ga", 0.0148, 0.5999, 0.2716], ["Ga", 0.0938, 0.7198, 0.6705], ["O", 0.3513, 0.9872, 0.2417], ["Ga", 0.0578, 0.5477, 0.4629], ["Ti", 0.5642, 0.6733, 0.321], ["O", 0.6674, 0.4142, 0.7775], ["O", 0.0803, 0.5631, 0.6316], ["N", 0.6678, 0.7747, 0.5471], ["Ti", 0.9187, 0.3316, 0.8543], ["O", 0.0402, 0.2869, 0.7988], ["O", 0.0796, 0.8132, 0.3051], ["N", 0.1501, 0.3549, 0.591], ["O", 0.8125, 0.7262, 0.7516], ["O", 0.3822, 0.5252, 0.2919], ["O", 0.2718, 0.2955, 0.8536], ["O", 0.743, 0.8278, 0.8482], ["O", 0.7217, 0.9292, 0.6805], ["Ti", 0.8334, 0.5514, 0.7632], ["Ga", 0.5308, 0.6768, 0.4377], ["Ga", 0.8746, 0.1045, 0.7006], ["Ga", 0.822, 0.3556, 0.6571], ["O", 0.0093, 0.0914, 0.6637], ["Ga", 0.3751, 0.9123, 0.8516], ["Ga", 0.9377, 0.7153, 0.5487], ["O", 0.2729, 0.9223, 0.5022], ["O", 0.4375, 0.4707, 0.5745], ["O", 0.6943, 0.1237, 0.4935], ["Ga", 0.5009, 0.8103, 0.5326], ["O", 0.2195, 0.7503, 0.8776], ["Ti", 0.6251, 0.0283, 0.3271], ["Ga", 0.2751, 0.8611, 0.2955], ["N", 0.9423, 0.304, 0.6946], ["N", 0.5059, 0.8302, 0.4585], ["O", 0.6454, 0.2938, 0.6824], ["N", 0.3122, 0.8335, 0.7822], ["O", 0.3834, 0.627, 0.3855], ["N", 0.4332, 0.5904, 0.8848], ["N", 0.4122, 0.9417, 0.3544], ["Ga", 0.6842, 0.7752, 0.7255], ["N", 0.9871, 0.9814, 0.2375], ["O", 0.3667, 0.1751, 0.3242], ["Ti", 0.3399, 0.6832, 0.7375], ["O", 0.7225, 0.6753, 0.2865], ["O", 0.5272, 0.7259, 0.7677], ["N", 0.0838, 0.4308, 0.8909], ["N", 0.0274, 0.6099, 0.5294], ["N", 0.5291, 0.2446, 0.4245], ["Ga", 0.2969, 0.9635, 0.7381], ["Ga", 0.7732, 0.6154, 0.6386], ["O", 0.848, 0.1323, 0.8628], ["O", 0.9358, 0.7633, 0.4282], ["O", 0.6528, 0.6774, 0.6602], ["Ga", 0.2051, 0.9559, 0.5609], ["O", 0.779, 0.3491, 0.8832], ["Ga", 0.7356, 0.1201, 0.5636], ["Ga", 0.6831, 0.9947, 0.4441], ["Ga", 0.39, 0.0923, 0.3868], ["N", 0.2099, 0.6669, 0.2851], ["Ga", 0.0686, 0.9655, 0.6584], ["O", 0.8302, 0.9584, 0.4521], ["O", 0.9223, 0.9446, 0.3362], ["O", 0.2321, 0.5572, 0.8032], ["O", 0.1667, 0.269, 0.2897], ["O", 0.3079, 0.3356, 0.3883], ["Ga", 0.6959, 0.0366, 0.8164], ["N", 0.5029, 0.5184, 0.472], ["N", 0.0201, 0.8964, 0.5226], ["O", 0.4057, 0.7675, 0.678], ["O", 0.1677, 0.458, 0.47], ["O", 0.235, 0.4839, 0.7087], ["Ti", 0.0711, 0.4242, 0.7519], ["O", 0.8381, 0.1356, 0.2935], ["O", 0.1916, 0.0807, 0.6059], ["O", 0.9573, 0.7732, 0.6269], ["O", 0.2015, 0.2418, 0.519], ["N", 0.5104, 0.3555, 0.2531], ["O", 0.2056, 0.0036, 0.4088], ["O", 0.5495, 0.4723, 0.3503], ["N", 0.2382, 0.841, 0.6128], ["O", 0.8237, 0.0207, 0.7687], ["O", 0.3686, 0.1507, 0.7669], ["Ga", 0.9968, 0.8545, 0.7766], ["N", 0.7568, 0.5547, 0.5656], ["Ti", 0.3481, 0.3337, 0.3148], ["Ti", 0.0907, 0.1711, 0.5746], ["O", 0.8536, 0.4101, 0.4655], ["O", 0.8889, 0.0742, 0.5597], ["N", 0.7011, 0.1132, 0.3884], ["N", 0.1101, 0.881, 0.714], ["Ti", 0.2885, 0.437, 0.5373], ["Ti", 0.3526, 0.7809, 0.4024], ["O", 0.6523, 0.1507, 0.7795], ["N", 0.0798, 0.0175, 0.8166], ["Ga", 0.2271, 0.4411, 0.4057], ["O", 0.0049, 0.4164, 0.2522], ["Ti", 0.1825, 0.4874, 0.2913], ["Ga", 0.4283, 0.9239, 0.6377], ["Ga", 0.4935, 0.3908, 0.421], ["Ga", 0.6029, 0.5719, 0.5375], ["N", 0.1754, 0.7145, 0.4242], ["Ga", 0.6559, 0.8307, 0.6179], ["Ga", 0.6962, 0.2483, 0.4385], ["O", 0.9397, 0.4558, 0.7938], ["Ga", 0.4613, 0.1642, 0.2627], ["N", 0.9427, 0.6807, 0.2233], ["O", 0.633, 0.1765, 0.2845], ["Ga", 0.2562, 0.4564, 0.8619], ["O", 0.5436, 0.9082, 0.8541], ["Ga", 0.8332, 0.2981, 0.2836], ["O", 0.4476, 0.0419, 0.6935], ["Ga", 0.1871, 0.6725, 0.5729], ["O", 0.3568, 0.0634, 0.8689], ["O", 0.1055, 0.4309, 0.3552], ["N", 0.806, 0.3, 0.5881], ["Ti", 0.1242, 0.8607, 0.4513], ["Ti", 0.9349, 0.8284, 0.2808], ["Ga", 0.8556, 0.914, 0.5205], ["Ga", 0.55, 0.7378, 0.8434], ["O", 0.9811, 0.6955, 0.8099], ["Ga", 0.9876, 0.1059, 0.2892], ["Ga", 0.9702, 0.0982, 0.8201], ["Ga", 0.8591, 0.857, 0.3995], ["Ga", 0.6687, 0.4815, 0.2961], ["O", 0.1263, 0.6299, 0.7321], ["Ga", 0.8438, 0.4383, 0.5403], ["O", 0.5846, 0.8417, 0.3083], ["O", 0.8285, 0.4651, 0.3023], ["Ti", 0.5628, 0.2174, 0.741], ["Ti", 0.2747, 0.1435, 0.8311], ["O", 0.6663, 0.7392, 0.3856], ["N", 0.5726, 0.9441, 0.5902], ["O", 0.3318, 0.6467, 0.5495], ["H", 0.51, 0.3931, 0.2167], ["H", 0.861, 0.6142, 0.2001], ["H", 0.0575, 0.0227, 0.2078], ["H", 0.021, 0.745, 0.1984], ["H", 0.098, 0.4997, 0.92], ["H", 0.7723, 0.8278, 0.8839], ["H", 0.7035, 0.3596, 0.8689], ["H", 0.4842, 0.5408, 0.898]]}, "definitions": "The barrier for holes is the channel's valence edge less the insulator's, and that for electrons is the insulator's conduction edge less the channel's. By our own rule, the glass's valence edge passes over one filled level for every 20 anions, which in oxides usually puts it 0.2 to 0.7 eV under the highest, and with nitrogen can put it further. Its conduction edge passes over up to as many empty levels that are spread over fewer than ten atoms.", "run_times": ["r²SCAN and HSE06 on the channel in our DFT code, 2 runs (3 to 12 atoms): 8 to 30 s each on 16 vCPUs (AMD EPYC, Intel Xeon).", "melt, quench and vibrations of the glass with PET-MAD, 6 runs (122 atoms): 1,941 to 3,144 s each on 4 vCPUs (AMD EPYC).", "r²SCAN relaxation of the glass in our DFT code, 6 runs (122 atoms): 311 to 630 s each on 16 vCPUs (AMD EPYC, Intel Xeon).", "levels of the glass in our DFT code, once with HSE06 and twice with dielectric-dependent PBE0, 6 runs (122 atoms): 480 to 1,030 s each on 16 vCPUs (AMD EPYC, Intel Xeon).", "melt and quench of the film with PET-MAD, 16 runs (143 atoms): 1,013 to 3,450 s each on 4 vCPUs (AMD EPYC, Intel Xeon).", "relaxation of the sheet on the film with PET-MAD and D3, 16 runs (179 atoms): 455 to 919 s each on 4 vCPUs (AMD EPYC).", "r²SCAN+rVV10 relaxation of the stack in our DFT code, 16 runs (179 atoms): 74 to 144 s each on 16 vCPUs (AMD EPYC, Intel Xeon)."]}